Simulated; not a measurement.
{"formula": "Sc2RuGe2", "space_group": "P4/mbm", "property": "relaxed structure and formation energy", "method": {"name": "r²SCAN", "program": "dft", "known_error": "On alloys and other crystals with few anions or none in our tests, it missed measured formation enthalpies by 0.05 eV per atom and volumes by 1.5% on average. Its competing phases and elements may have used any of our builds. Put on one zero, their energies agreed within 0.13 meV per atom in nine of ten, but about one magnetic run in fifty ended in another state."}, "notes": ["A learned potential took the relaxation's first steps, and DFT finished it. No distortion of lower symmetry was looked for, except any that an order of spins or orbitals brings, so the crystal may be unstable against one.", "The hull is built from a list of measured and predicted phases of these elements, in the same method. Most of those were relaxed by a learned potential and then loosely by DFT, which in a few left the potential's cell as it was.", "In our tests the cohesive energies of 22 transition metals missed by 0.4 eV per atom on average, and a compound carries its elements' errors in proportion.", "The states at the Fermi level are averaged over about 0.1 eV.", "The formation energy is relative to hcp Sc (ferromagnetic in r²SCAN, unlike the real metal; the moments lower that metal by about 40 meV per Sc atom), hcp Ru and diamond Ge."], "caution": "Some of these results are doubtful; see the notes after them.", "structure": {"cell": {"a": 6.567, "c": 3.997}, "sites": [["Sc", "4g", 0.1729, 0.6729, 0], ["Ru", "2b", 0, 0, 0.5], ["Ge", "4h", 0.3651, 0.8651, 0.5]], "relaxed_in": "r²SCAN", "before_relaxation": {"source": "a calculated one from the Alexandria database", "space_group": "P4/mbm", "cell": {"a": 6.588, "c": 4.035}, "sites": [["Sc", "4g", 0.1729, 0.6729, 0], ["Ru", "2b", 0, 0, 0.5], ["Ge", "4h", 0.3647, 0.8647, 0.5]]}}, "values": {"formation_energy_eV_per_atom": -0.847, "energy_above_hull_meV_per_atom": 20, "cohesive_energy_eV_per_atom": 5.27, "band_gap_eV": 0.0, "states_at_fermi_level_per_eV_per_atom": 0.42, "unenhanced_sommerfeld_coefficient_mJ_per_K2_per_mol_of_atoms": 0.99, "density_g_per_cm3": 6.48, "volume_Å3_per_atom": 17.24, "magnetic_order": "none", "dimensions_of_bonding": 3, "is_polar": false, "nearest_neighbours_Å": {"Ge–Ge": 2.51, "Ru–Ge": 2.56, "Sc–Ge": 2.68}, "neighbours": {"Sc": "6 Ge (2 at 2.68 and 4 at 2.85 Å), 4 Ru at 3.15 Å and 5 Sc (1 at 3.21 and 4 at 3.44 Å)", "Ru": "4 Ge at 2.56 Å and 8 Sc at 3.15 Å [cuboctahedron]", "Ge": "1 Ge at 2.51 Å, 2 Ru at 2.56 Å and 6 Sc (2 at 2.68 and 4 at 2.85 Å)"}, "shortest_distances_of_other_pairs_Å": {"Ru–Ru": 4.0}, "lowest_mixture_of_other_formulas": [{"formula": "ScRuGe", "space_group": "P-62m", "share_of_atoms": 0.6, "formation_energy_eV_per_atom": -0.849, "structure_is_from": "the Materials Project"}, {"formula": "ScGe", "space_group": "Cmcm", "share_of_atoms": 0.4, "formation_energy_eV_per_atom": -0.895, "structure_is_from": "the Materials Project"}], "energy_above_that_mixture_meV_per_atom": 20}, "notes_on_the_results": {"notes": ["In a separate calculation of its elastic constants at 0 K, a strain lowered the structure's energy, so it came out mechanically unstable. These values are for it undistorted.", "Learned potentials relaxed some other structures of this formula and put them higher, and DFT didn't calculate them, so one may still be lower. The nearest is in space group C2/m, and is estimated to lie about 15 meV per atom higher.", "The relaxed crystal is itself among the listed phases, one from Alexandria.", "No lower state came from starting with parallel or opposed spins. The first, coarse run had moments, which died in the relaxation."]}, "run_times": {"relaxation_and_ground_state": ["The learned potential PET-MAD, first guess at the structure, which DFT may not use (10 atoms): 13 s on 4 vCPUs (AMD EPYC).", "r²SCAN single point, 10 runs: from 7 s (10 atoms, 180 k-points, light settings) to 37 s (20 atoms, 96 k-points, spin-polarised, light settings) on 4 vCPUs (AMD EPYC), summing to 3.1 min.", "r²SCAN single point, 2 runs (20 atoms, spin-polarised, light settings): 14 s (96 k-points) and 16 s (90 k-points) on 16 vCPUs (AMD EPYC).", "r²SCAN relaxation, 2 runs (10 atoms, 216 k-points, spin-polarised, 4 steps): 13 to 14 s each on 16 vCPUs (AMD EPYC).", "r²SCAN single point with band energies (10 atoms, 250 k-points, bands at 148 k-points): 9 s on 16 vCPUs (AMD EPYC).", "Together these used 31 vCPU-minutes."]}}